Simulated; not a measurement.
{"formula": "K2Zr(BO3)2", "space_group": "R-3m", "property": "orbital make-up of the electronic states", "method": {"name": "r²SCAN, with Löwdin's projections of the states", "program": "our DFT code", "known_error": "In our tests on 61 crystals, our DFT code and VASP agreed within 0.05 eV on a centre and 1 point on a share nine times in ten, but another choice of orbitals often changes a share by 10 to 60% of itself, and typically moves a centre by 0.1 eV, or by 0.3 for an early metal's d and 0.7 for a metal's p."}, "notes": ["Our DFT code projects the states on free atoms' orbitals, made orthogonal by Löwdin's method, and our own script averages over energy, so counts and shares are approximate.", "A shell's centre is the mean energy of the middle 80% of its filled states, over all its element's atoms, and its marks are the means around their 10% and 90% points. Its count includes its share of the bonds, so a formally empty shell has one too.", "What a shell has below the lowest energy that is counted, as in the 2s bands of N, O and F, is left out, so its count can be short.", "Energies are from the valence-band top, and states are counted down to −12 eV, or −17 for K 3p. A shell may have gaps between its marks, so its centre is a mean and needn't be a level. Weight in a distant band can pull a mark far out, and the centre too.", "The shares of the highest filled and the lowest empty state are means over any states that are degenerate with them. Those within 0.3 eV can differ, since a flatter band nearby can outweigh that state.", "The rest of the states lies in shells that aren't named, such as most elements' outer s, or in no orbital, as between the atoms. Most metals' empty p shells aren't projected on, so their neighbours' counts and shares take in part of that weight.", "The remaining notes are on the crystal's structure and ground state.", "The gap in r²SCAN is typically 20 to 30% too narrow, by our tests."], "values": {"filled_shells": {"K 3p": {"electrons_per_atom": 6.0, "centre_eV": -11.96, "lower_mark_eV": -12.1, "upper_mark_eV": -11.7}, "Zr 4d": {"electrons_per_atom": 1.8, "centre_eV": -3.95, "lower_mark_eV": -6.6, "upper_mark_eV": -1.9}, "B 2p": {"electrons_per_atom": 1.0, "centre_eV": -4.59, "lower_mark_eV": -5.6, "upper_mark_eV": -3.4}, "O 2p": {"electrons_per_atom": 5.0, "centre_eV": -2.91, "lower_mark_eV": -5.9, "upper_mark_eV": -0.9}}, "shares_within_0.3_eV_of_the_valence_band_top_percent": {"O 2p": 99, "the rest": 1}, "shares_within_0.3_eV_of_the_conduction_band_bottom_percent": {"Zr 4d": 78, "B 2p": 13, "O 2p": 3, "the rest": 5}, "shares_of_the_highest_filled_state_percent": {"O 2p": 100}, "shares_of_the_lowest_empty_state_percent": {"Zr 4d": 77, "B 2p": 16, "O 2p": 1, "the rest": 5}}, "structure": {"cell": {"a": 5.297, "c": 17.456}, "sites": [["K", "6c", 0, 0, 0.21], ["Zr", "3a", 0, 0, 0], ["B", "6c", 0, 0, 0.404], ["O", "18h", 0.15, 0.85, 0.5955]], "relaxed_in": "r²SCAN", "starting_structure": "a measured one from the Crystallography Open Database"}, "ground_state": {"method": "r²SCAN", "program": "our DFT code", "energy_above_hull_meV_per_atom": 0, "magnetic_order": "none"}, "notes_on_the_results": {"notes": ["The highest energy at which K 3p holds most of the states is −11.71 eV, and the next band begins 4.65 eV above that."]}, "run_times": {"this_property": ["Our DFT code, r²SCAN single point with density of states (11 atoms, 6×6×6 k-mesh, 13×13×13 k-mesh for the density of states): 11 s on 16 vCPUs (AMD EPYC)."]}}